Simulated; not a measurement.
{"formula": "SbAsS3", "space_group": "Pnma", "property": "pair of antisites", "of": {"defect": "As and Sb on each other's sites", "charge": 0}, "method": {"name": "r²SCAN+rVV10 supercell, relaxed in a fixed cell", "program": "dft", "known_error": "It wasn't checked against measurement; in our tests larger cells changed it by up to 0.52 eV, and may change it by more where the two atoms aren't neighbours or leave their sites."}, "notes": ["Only the neutral defect was calculated, though in a crystal with a gap a charged one may cost less.", "The values leave out spin–orbit coupling.", "The remaining notes are on the crystal's structure and ground state.", "The gap in r²SCAN+rVV10 is typically 20 to 30% too narrow, by our tests."], "values": {"energy_to_exchange_two_nearby_atoms_eV": null}, "structure": {"cell": {"a": 11.289, "b": 3.71, "c": 11.301}, "sites": [["Sb", "4c", 0.175, 0.25, 0.025], ["As", "4c", 0.0451, 0.25, 0.6256], ["S", "4c", 0.1185, 0.25, 0.4399], ["S", "4c", 0.3207, 0.25, 0.196], ["S", "4c", 0.4353, 0.25, 0.6268]], "relaxed_in": "r²SCAN+rVV10", "starting_structure": "a calculated one from the Alexandria database"}, "ground_state": {"method": "r²SCAN+rVV10", "program": "dft", "energy_above_hull_meV_per_atom": 36, "magnetic_order": "none"}, "notes_on_the_results": {"notes": ["Its energy isn't settled. Of the 26 atoms over 5.0 Å away, it moves 26 by more than the 0.5 Å that is allowed. The largest such move is S's 1.04 Å, so the supercell may be too small for it, or the crystal unstable. The crystal itself has a lower form, into which the defect lets it relax. With both atoms back on their own sites, the supercell of 60 atoms relaxes to 12 meV per atom under the crystal, or 0.70 eV in all. There S has moved furthest, by 1.15 Å, and to within 0.1 Å the space group is P2_12_12_1. In a supercell of 60 atoms that repeats every 11.1 Å, the calculation gave −0.06 eV for the exchange of As–Sb (3.84 Å). The swap is set against the supercell relaxed without it, which lies 0.70 eV under the undistorted crystal. A lone swap's energy in this crystal may be very different, so nothing here counts as a value. A learned potential (PET-OMat) gave DFT its first guess."]}, "run_times": {"this_property": ["The learned potential PET-OMat, relaxations of a supercell with an antisite pair (60 atoms, 1 defect position): 39 s on 16 vCPUs (AMD EPYC).", "r²SCAN+rVV10 relaxation in a fixed cell, 2 runs (60 atoms, 4 k-points): 35 s (10 steps) and 83 s (17 steps) on 16 vCPUs.", "r²SCAN+rVV10 single point, 4 runs (60 atoms): from 27 s (4 k-points, spin-polarised) to 49 s (3×3×3 k-mesh) on 16 vCPUs (AMD EPYC), summing to 2.6 min.", "r²SCAN+rVV10 single point (20 atoms, 81 k-points): 11 s on 4 vCPUs (AMD EPYC 9R45).", "Together these used 84 vCPU-minutes.", "Its runs, timed or not, include those on the perfect crystal."]}}